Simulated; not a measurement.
{"formula": "Mg3Ga12Sn", "space_group": "P4/mmm", "property": "Bader charges", "method": {"name": "r²SCAN, with Bader's analysis of the density", "program": "our DFT code", "known_error": "In our tests on over 100 crystals, our DFT code's and VASP's mean charges of an element differed by 0.01 e in the median, and by about 0.3 e at most, in perchlorates, where our DFT code's match a calculation with all the electrons."}, "notes": ["Sites are numbered by element in the order of the structure's list, and are given only where an element's atoms differ by 0.05 e or more.", "A Bader charge is not an oxidation state: in a salt it's usually smaller, and in an alloy it also counts how the atoms share the space.", "Our own script averages the atoms' charges, and gives any maximum of the density on a bond between two like atoms of a non-metal or metalloid to those atoms.", "Electrons between the atoms, as in an electride, count as an atom's unless the density has a maximum there.", "The values leave out spin–orbit coupling.", "The remaining notes are on the crystal's structure and ground state.", "r²SCAN puts grey tin, the reference for Sn, about 0.1 eV per atom too far below white tin, the metal (against the real difference in Mehl et al., arXiv:2010.07168). So a metal's formation energy can be about 0.1 eV too high for each Sn atom, as our fit to measured intermetallics also finds, with a wide scatter. That changes its energy above the hull only where elemental Sn is a competing phase."], "structure": {"cell": {"a": 4.09, "c": 17.73}, "sites": [["Mg", "1a", 0, 0, 0], ["Mg", "2g", 0, 0, 0.2386], ["Ga", "1c", 0.5, 0.5, 0], ["Ga", "1d", 0.5, 0.5, 0.5], ["Ga", "2h", 0.5, 0.5, 0.2361], ["Ga", "4i", 0, 0.5, 0.1188], ["Ga", "4i", 0, 0.5, 0.3599], ["Sn", "1b", 0, 0, 0.5]], "relaxed_in": "r²SCAN", "starting_structure": "a calculated one from the Alexandria database"}, "values": {"mean_charges_e": {"Mg": 1.58, "Ga": -0.4, "Sn": 0.1}, "charges_of_unlike_sites_e": {"Ga1": -0.56, "Ga2": -0.01, "Ga3": -0.62, "Ga4": -0.5, "Ga5": -0.25}, "mean_basin_volumes_Å3": {"Mg": 6.2, "Ga": 21.2, "Sn": 23.7}}, "ground_state": {"method": "r²SCAN", "program": "our DFT code", "energy_above_hull_meV_per_atom": 116, "magnetic_order": "none"}, "run_times": {"this_property": ["Our DFT code, r²SCAN single point with Bader charges (16 atoms, 288 k-points): 27 s on 4 vCPUs (AMD EPYC)."]}}